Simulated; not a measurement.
{"fragment": "star-C4", "formula": "C4", "abbreviations": {"star-C4": "three bare carbon atoms around a fourth, C4"}, "face": "Mo₃Si(110)", "about": "Part of a survey of atoms and small clusters of C, B, Si and P, some with N or O, which a precursor or co-reactant might leave in the thermal atomic layer deposition of Mo3Si on itself. The slab was cut from the crystal at rev-vdW-DF2's lattice (a = 4.891 Å), and is 6.7 Å thick, with its lowest 44% of atoms held and Si outermost. In rev-vdW-DF2 it had the lowest surface energy of 15 endings of 5 low-index faces that aren't polar, each in its smallest cell, at chemical potentials midway between those of the film's equilibria with its two neighbouring solids. In rev-vdW-DF2's tests of this slab with Cl, CO and an adatom, a finer k-mesh than the energies' moved an energy of adsorption by up to 0.008 eV (0.5%), a wider cell (where the site was the same) by 0.005 eV (0.3%), and more held layers by 0.05 eV (3.1%), where the percentages are of those energies' mean size.", "method": "Plane-wave PAW DFT. rev-vdW-DF2 made the structures and vibrations, from starts that learned potentials proposed, and r²SCAN+rVV10, optB88-vdW and RPBE are single points on those structures. optB88-vdW is close kin to rev-vdW-DF2, so their agreement shows little, and RPBE has no dispersion, so it binds large fragments too weakly. A star marks what is adsorbed. Each fragment is alone in its cell on a clean face, where a film that grows is crowded and rough. Energies are electronic, with no zero-point energy unless they say so. The slab is Mo48Si24, with its lowest 32 atoms held, in a cell of 1.35 nm² by 22.5 Å, with a dipole correction. Its k-mesh is 2×2 shifted for structures and 3×3 shifted for energies, which are extrapolated from a Gaussian smearing of 0.2 eV. Each energy had a search for lower electronic states. rev-vdW-DF2's also tested for a magnet, and the other methods have spin only where it found one. Free molecules and solids were relaxed in rev-vdW-DF2 too, in cells and meshes of their own, and each method has one cutoff for them and the slab. Atoms count as bonded within 1.22 times the sum of their covalent radii plus 0.1 Å, and hollows of different stacking aren't told apart. Wavenumbers are with the slab held still, so by the reduced mass the stretch of a bond to one of its atoms is too low, by up to about half where that atom is much the lighter.", "search": "The learned potential PET-MAD relaxed 112 starts, which were made by docking it at random sites. It then tried 64 changes to the lowest. Another learned potential relaxed 144 more starts. DFT relaxed 3 of the proposed structures.", "known_errors": ["Against 9 binding energies of H, O and small molecules on Ru, Rh and Ir, derived from measurements, the mean absolute error was 0.33 eV (29% of the mean size) in rev-vdW-DF2, 0.49 (43%) in r²SCAN+rVV10, 0.33 (29%) in optB88-vdW and 0.29 (25%) in RPBE. In rev-vdW-DF2, all of them were too strong. RPBE's error is mostly that of NH₃ and two alkanes, which it binds too weakly or not at all. In rev-vdW-DF2, 7 differences between them of over 0.2 eV (0.61 on average) were 25% off, and 100% had the right sign. So rev-vdW-DF2 missed our pass mark (0.2 eV and 25%, with differences under 50% off and 85% right in sign). Trends between faces are barely tested. No measured case had a halogen, a precursor or a large ligand, or was on Mo or a compound.", "No measured case had B, Si, P, a bare cluster or a C–C scission, and the error in an energy of formation grows with each atom.", "A random 75 early fragments were searched again, about three times as hard and from another seed. In rev-vdW-DF2 that found a state over 0.1 eV lower (3% of a mean formation energy) in 6 of them, by at most 0.8 eV. The larger ones among them had had about 50 to 65 starts on PET-MAD, where later ones have 112."], "first_starts_that_became_something_else_on_PET-MAD": {"CCCC*": 31, "cyclo[C(C)CC]*": 9, "[C]1[C]2[C][C]12*": 1}, "formation_energy_eV": {"reaction": "4 CH4(g) → star-C4* + 8 H2(g)", "rev-vdW-DF2": 8.26, "r²SCAN+rVV10": 9.37, "optB88-vdW": 8.31, "RPBE": 9.69, "range": "1.43 eV, 16% of their mean size (1.11 eV without RPBE)", "signs": "agree"}, "formation_energy_per_atom_eV": {"rev-vdW-DF2": 2.06, "r²SCAN+rVV10": 2.34, "optB88-vdW": 2.08, "RPBE": 2.42}, "in_rev-vdW-DF2": {"bonded": "C to 1 Mo and 1 Si; C to 2 Mo; C to 2 Mo and 1 Si; C to 4 Mo and 1 Si", "bonds_to_the_slab_Å": {"C1–Si(s)": [1.87], "C1–Mo(s)": [1.99], "C2–Mo(s)": [2.26, 2.58], "C3–Si(s)": [1.86], "C3–Mo(s)": [2.16, 2.21], "C4–Mo(s)": [2.06, 2.26, 2.36, 2.4], "C4–Si(s)": [2.17]}, "own_bonds_Å": {"C1–C2": 1.47, "C2–C3": 1.44, "C2–C4": 1.52}, "bader_charge_e": -3.36, "bader_charges_e": {"C1": -1.05, "C2": -0.11, "C3": -1.16, "C4": -1.03}, "work_function_eV": {"clean": 4.7, "with_it": 4.96}, "d_band_centre_of_the_bonded_atoms_when_clean_eV": -0.35, "largest_move_of_a_slab_atom_Å": 1.42, "wavenumbers_cm-1": "255 347 388 473 517 524 571 623 674 882 928 1197", "poses_and_their_eV_above_it_on_the_structures_mesh": [["C to 1 Mo and 1 Si; C to 2 Mo; C to 2 Mo and 1 Si; C to 4 Mo and 1 Si", 0.0], ["C to 1 Mo and 1 Si; C to 1 Mo; C to 2 Mo and 1 Si (×2)", 0.01], ["C to 2 Mo and 1 Si (×3); C to 1 Mo", 0.03]], "structure_Å": "C1 0.00 0.00 1.20; C2 -1.17 -0.59 0.54; C3 -1.79 -1.89 0.46; C4 -1.80 0.51 -0.31; Mo(s) 1.19 -0.09 -0.39; Si(s) -0.55 1.76 0.94; Mo(s) -1.13 -1.36 -1.58; Mo(s) -3.57 -2.57 -0.55; Si(s) -1.10 -3.59 0.15; Mo(s) -0.57 1.47 -2.13; Mo(s) -3.29 0.05 -1.66; Mo(s) -2.59 2.61 -0.56"}, "notes_on_the_results": {"doubts": ["It moves an atom of the slab by 1.42 Å, so it doesn't simply lie on the face as that was cut."]}, "run_times": ["a search for a fragment's poses with the learned potential PET-MAD (76 atoms): 342 s on 16 vCPUs (AMD EPYC).", "relaxations with a learned potential, and not DFT (76 atoms): 18 s on one shared H100.", "rev-vdW-DF2 relaxation of a slab, 4 runs (72 to 76 atoms): 31 to 354 s each on 16 vCPUs (AMD EPYC, Intel Xeon).", "rev-vdW-DF2 single point on a slab, with a search for lower electronic states, 4 runs (72 to 76 atoms): 19 to 311 s each on 16 vCPUs (AMD EPYC).", "r²SCAN+rVV10 single point on a slab, with a search for lower electronic states, 2 runs (72 to 76 atoms): 95 to 193 s each on 16 vCPUs (AMD EPYC).", "optB88-vdW single point on a slab, with a search for lower electronic states, 2 runs (72 to 76 atoms): 30 to 73 s each on 16 vCPUs (AMD EPYC).", "RPBE single point on a slab, with a search for lower electronic states, 2 runs (72 to 76 atoms): 39 to 58 s each on 16 vCPUs (AMD EPYC).", "rev-vdW-DF2 force constants of an adsorbate by finite differences in the DFT code (76 atoms): 343 s on 16 vCPUs (AMD EPYC)."]}